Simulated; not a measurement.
{"material": "amorphous SiO₂/largely crystalline HfO₂ with an oxide layer of 75% La and 25% Al", "family": "dipole layers between amorphous silica and largely crystalline hafnia", "design": {"dopant": "La", "codopant": "Al", "share": 25}, "added_cations_1e14_per_cm2": {"Al": 1.81, "La": 5.44}, "method": "Learned potentials made this structure. NEP89 quenched the two films, and PET-MAD relaxed them, and then, with every mass set to 25 u, melted the middle of the stack at 5000 K, held it at 3200 K for 4.5 ps, cooled it to 1400 K in 9 ps and then to 100 K, and relaxed it. r²SCAN at 500 eV (PAW, Γ point, dipole correction) then relaxed it for up to 12 steps, towards 0.12 eV/Å. Atoms tagged 0 stayed where the potentials put them, and those tagged 2 moved as one body. The undoped stacks' and crystalline oxides' values were calculated beforehand in the DFT code, with the same PAW files. A threshold shift is the vacuum step of a blank, which is the same stack with a layer of HfO₂, less this stack's.", "check_against_measurements": "This method missed its check: for six elements, differences between mean shifts were 0.32 V off, where 0.25 was allowed and predicting no change gives 0.44. That supports a large change's direction, and not its size. The other quantities are unchecked. Measured with Al alone, in other stacks: +40 mV for each 10¹⁴/cm² (Suarez-Segovia et al., IEEE Electron Device Letters), and +0.12 V for 0.56 nm of its oxide (Zheng et al., IEEE Transactions on Electron Devices, 2022).", "limits": "There is no silicon channel, gate metal or fixed charge, and the layer was put at the interface by hand. The potentials have no explicit long-range electrostatics. PET-MAD's energies favour large dipoles more than r²SCAN's do, so it probably exaggerates differences between layers. The slab's free faces can set its gap. The melt's height is fixed by an assumed volume for each oxide, which the added thickness mostly repeats.", "note": "This is one small glass. Its step scatters from glass to glass by 0.6 to 1.2 V, depending on the layer, so only the mean of many is a prediction. A state's shares are as the DFT code divides it among the atoms, and another division would give other shares.", "zero_of_the_shifts": "The blank only adds HfO₂ to HfO₂, which should shift nothing, yet its vacuum step lies 0.26 ± 0.05 V from that of the stack with no layer, for an unknown cause. So the zero of these shifts is unsure by about that much, and those from the blank were mostly more negative than the measured ones.", "threshold_shift_of_all_cells_V": {"mean": -0.486, "standard_error": 0.073, "cells": 128, "mean_from_the_stack_with_no_layer": -0.221}, "r2SCAN": {"vacuum_step_hafnia_less_silica_eV": -1.473, "slab_gap_eV": 4.292, "highest_filled_state_shares": {"Si": 0.03, "O": 0.95, "Hf": 0.0, "La": 0.03, "Al": 0.0}, "lowest_empty_state_shares": {"Si": 0.0, "O": 0.39, "Hf": 0.61, "La": 0.0, "Al": 0.0}, "threshold_shift_V": -0.132, "largest_force_left_eV_per_angstrom": 0.116, "dopants": {"Al": {"effective_coordination_number": 3.92, "oxygen_bond_angstrom": 1.772, "share_of_its_oxygens_on_Si": 0.25, "share_of_its_oxygens_on_Hf": 0.88}, "La": {"effective_coordination_number": 5.12, "oxygen_bond_angstrom": 2.433, "share_of_its_oxygens_on_Si": 0.72, "share_of_its_oxygens_on_Hf": 0.44}}, "Si_O_Si_bridges": 36, "oxygens_on_one_Si": 24, "O_O_bonds": 0}, "structure_from_the_learned_potentials": {"cell_angstrom": [10.5, 10.5, 30.0], "elements": "Si Si O O Si O O Si O Si Si Si O O O O Si Si O O O O Si O O O O O Si O Si O O O O O Si O Si O Si O O O O O O O O O Si O Si Si Si Si O Si O O O O O Si Si O O O O O O Si O Hf O Hf O O O O O O O O O Hf O Hf Hf O O O O O O Hf Hf O Hf Hf O O O O O O Hf Hf O Hf Hf Hf O O Hf O Hf O O Hf O Hf O O Hf Hf O Hf O O O O O O Hf O O O O Hf O Hf O O O La O La O O La La O O O O La Al La O O O Al O", "tags": "01100001000110100010110101011010010101101011100000010111000111101101010122212111112121121221121211112112222111212221222222221211222111221122111111111111111111111111", "positions_angstrom": [[4.136, 7.156, 6.652], [1.088, 3.227, 14.568], [8.747, 4.42, 11.686], [8.192, 3.64, 8.971], [0.783, 10.255, 6.304], [3.46, 0.611, 9.337], [5.888, 6.121, 8.871], [6.635, 2.228, 17.819], [10.328, 5.417, 8.249], [1.398, 2.364, 6.798], [1.23, 7.497, 6.224], [4.132, 6.316, 11.952], [1.042, 7.644, 14.584], [1.045, 3.868, 6.374], [3.256, 2.639, 10.75], [9.166, 0.664, 9.17], [3.33, 0.616, 7.729], [4.938, 7.411, 9.268], [7.378, 3.358, 16.954], [4.761, 0.127, 7.19], [7.759, 2.128, 11.185], [9.306, 9.176, 12.426], [5.347, 4.935, 7.849], [0.953, 0.528, 10.478], [4.253, 4.158, 8.758], [5.237, 5.782, 12.971], [7.31, 9.97, 7.405], [1.161, 6.132, 10.191], [10.137, 8.059, 11.588], [4.71, 5.647, 6.533], [8.638, 3.342, 10.515], [0.608, 2.029, 8.179], [0.932, 1.259, 5.669], [3.281, 0.346, 12.101], [3.703, 7.352, 8.211], [5.928, 2.204, 13.107], [5.804, 9.42, 7.474], [5.686, 3.631, 10.843], [10.084, 5.376, 17.645], [8.168, 1.87, 7.024], [0.045, 1.422, 9.559], [9.794, 10.191, 6.901], [1.584, 4.794, 14.519], [10.476, 3.889, 17.33], [2.915, 6.9, 12.831], [0.265, 6.257, 5.78], [1.03, 7.616, 7.853], [5.348, 8.243, 6.406], [2.071, 10.156, 7.323], [5.714, 8.797, 8.977], [7.937, 3.423, 7.397], [10.184, 2.765, 10.456], [8.584, 0.428, 7.648], [3.764, 1.083, 10.798], [4.17, 3.885, 10.334], [2.019, 8.127, 13.382], [6.418, 3.913, 7.22], [10.377, 4.962, 6.687], [2.784, 7.264, 5.796], [3.466, 5.076, 11.153], [1.203, 8.566, 12.011], [9.925, 6.7, 12.466], [1.518, 2.657, 13.103], [0.256, 6.779, 9.018], [6.19, 2.244, 11.532], [4.607, 7.405, 10.848], [2.973, 2.084, 7.1], [9.86, 7.841, 9.961], [0.846, 8.879, 5.453], [10.301, 6.324, 16.384], [8.918, 4.305, 6.442], [8.196, 0.362, 15.922], [3.577, 0.391, 24.483], [10.197, 7.389, 23.019], [6.063, 2.139, 22.719], [6.984, 5.396, 16.97], [6.061, 5.638, 22.726], [8.572, 5.585, 18.249], [5.004, 10.01, 15.828], [6.93, 2.007, 19.4], [6.242, 7.288, 16.762], [1.537, 0.523, 17.777], [0.812, 9.137, 22.727], [7.516, 5.724, 15.03], [0.81, 5.64, 22.732], [1.908, 6.186, 15.938], [7.017, 0.813, 17.089], [2.284, 2.14, 24.111], [5.438, 6.643, 14.765], [8.826, 3.888, 24.488], [8.786, 2.144, 22.523], [4.739, 0.408, 20.813], [3.628, 7.105, 15.478], [3.539, 2.146, 22.527], [2.252, 8.737, 20.164], [10.197, 3.889, 23.016], [4.145, 9.046, 20.283], [1.851, 7.664, 17.474], [9.15, 5.611, 20.412], [8.774, 2.304, 20.378], [6.062, 9.138, 22.724], [5.001, 2.608, 17.923], [10.047, 3.834, 20.893], [3.538, 9.137, 22.53], [3.575, 3.888, 24.485], [8.784, 5.638, 22.531], [2.283, 5.638, 24.116], [1.447, 2.63, 17.77], [4.398, 9.227, 18.322], [8.506, 9.001, 20.391], [2.283, 9.137, 24.114], [0.889, 7.866, 19.178], [8.826, 0.391, 24.478], [8.824, 7.389, 24.489], [7.532, 9.137, 24.112], [7.027, 9.352, 19.168], [10.2, 0.389, 23.01], [6.384, 3.888, 24.537], [3.534, 5.638, 22.529], [7.534, 2.14, 24.108], [3.574, 7.388, 24.484], [4.95, 0.389, 23.013], [6.387, 0.391, 24.537], [1.134, 3.887, 24.543], [6.037, 5.621, 20.39], [7.532, 5.637, 24.114], [10.05, 7.514, 20.84], [4.459, 2.252, 20.056], [1.137, 0.39, 24.537], [1.134, 7.391, 24.547], [6.384, 7.389, 24.54], [1.737, 2.34, 15.77], [9.199, 0.363, 20.85], [0.348, 5.874, 19.031], [4.946, 3.888, 23.012], [8.786, 9.135, 22.529], [4.934, 3.948, 20.897], [10.098, 1.866, 18.895], [0.812, 2.141, 22.724], [4.947, 7.387, 23.013], [2.741, 2.595, 19.31], [6.204, 9.204, 17.324], [7.579, 6.98, 20.41], [7.593, 4.304, 20.422], [2.764, 9.424, 14.004], [2.832, 9.551, 16.441], [7.81, 1.02, 14.537], [7.834, 3.413, 14.018], [5.415, 0.978, 10.893], [5.485, 5.221, 18.487], [5.329, 10.281, 13.594], [8.848, 7.695, 14.368], [7.915, 9.259, 16.025], [5.256, 4.798, 15.944], [9.667, 0.579, 16.487], [9.961, 3.254, 14.464], [0.954, 0.482, 12.671], [4.37, 4.296, 17.373], [0.734, 4.797, 11.893], [4.935, 7.319, 20.854], [9.935, 9.224, 18.801], [2.664, 4.569, 17.218], [10.321, 0.316, 18.077], [6.329, 8.197, 13.915]]}, "structure_after_r2SCAN": {"cell_angstrom": [10.5, 10.5, 30.0], "elements": "Si Si O O Si O O Si O Si Si Si O O O O Si Si O O O O Si O O O O O Si O Si O O O O O Si O Si O Si O O O O O O O O O Si O Si Si Si Si O Si O O O O O Si Si O O O O O O Si O Hf O Hf O O O O O O O O O Hf O Hf Hf O O O O O O Hf Hf O Hf Hf O O O O O O Hf Hf O Hf Hf Hf O O Hf O Hf O O Hf O Hf O O Hf Hf O Hf O O O O O O Hf O O O O Hf O Hf O O O La O La O O La La O O O O La Al La O O O Al O", "tags": "01100001000110100010110101011010010101101011100000010111000111101101010122212111112121121221121211112112222111212221222222221211222111221122111111111111111111111111", "positions_angstrom": [[4.136, 7.156, 6.652], [1.047, 3.308, 14.604], [8.758, 4.458, 11.65], [8.192, 3.64, 8.971], [0.783, 10.255, 6.304], [3.46, 0.611, 9.337], [5.888, 6.121, 8.871], [6.499, 2.381, 17.831], [10.328, 5.417, 8.249], [1.398, 2.364, 6.798], [1.23, 7.497, 6.224], [4.13, 6.357, 11.971], [0.933, 7.628, 14.519], [1.045, 3.868, 6.374], [3.288, 2.653, 10.763], [9.166, 0.664, 9.17], [3.33, 0.616, 7.729], [4.938, 7.411, 9.268], [7.252, 3.493, 16.956], [4.761, 0.127, 7.19], [7.769, 2.166, 11.196], [9.276, 9.247, 12.411], [5.347, 4.935, 7.849], [0.984, 0.509, 10.425], [4.253, 4.158, 8.758], [5.216, 5.827, 13.014], [7.31, 9.97, 7.405], [1.154, 6.137, 10.201], [10.074, 8.103, 11.568], [4.71, 5.647, 6.533], [8.658, 3.356, 10.506], [0.608, 2.029, 8.179], [0.932, 1.259, 5.669], [3.348, 0.354, 12.091], [3.703, 7.352, 8.211], [5.9, 2.316, 13.068], [5.804, 9.42, 7.474], [5.703, 3.703, 10.816], [9.944, 5.533, 17.677], [8.168, 1.87, 7.024], [0.048, 1.416, 9.55], [9.794, 10.191, 6.901], [1.534, 4.876, 14.571], [10.357, 4.049, 17.365], [2.972, 7.046, 12.865], [0.265, 6.257, 5.78], [1.03, 7.616, 7.853], [5.348, 8.243, 6.406], [2.071, 10.156, 7.323], [5.714, 8.797, 8.977], [7.937, 3.423, 7.397], [10.194, 2.747, 10.47], [8.584, 0.428, 7.648], [3.804, 1.1, 10.78], [4.168, 3.924, 10.343], [1.934, 8.188, 13.374], [6.418, 3.913, 7.22], [10.377, 4.962, 6.687], [2.784, 7.264, 5.796], [3.459, 5.107, 11.185], [1.151, 8.567, 11.976], [9.809, 6.756, 12.449], [1.528, 2.713, 13.167], [0.256, 6.779, 9.018], [6.197, 2.316, 11.499], [4.616, 7.41, 10.845], [2.973, 2.084, 7.1], [9.841, 7.846, 9.94], [0.846, 8.879, 5.453], [10.154, 6.462, 16.4], [8.918, 4.305, 6.442], [8.07, 0.495, 15.98], [3.427, 0.581, 24.52], [10.046, 7.578, 23.056], [5.913, 2.329, 22.756], [6.86, 5.533, 16.987], [5.91, 5.828, 22.764], [8.433, 5.708, 18.287], [4.887, 10.16, 15.862], [6.775, 2.198, 19.424], [6.124, 7.425, 16.769], [1.398, 0.682, 17.87], [0.661, 9.327, 22.764], [7.392, 5.834, 15.049], [0.659, 5.829, 22.77], [1.788, 6.316, 15.971], [6.891, 0.945, 17.141], [2.134, 2.329, 24.148], [5.294, 6.766, 14.789], [8.675, 4.077, 24.525], [8.636, 2.334, 22.561], [4.584, 0.589, 20.846], [3.492, 7.262, 15.526], [3.389, 2.336, 22.564], [2.128, 8.866, 20.181], [10.046, 4.079, 23.053], [4.009, 9.222, 20.308], [1.64, 7.882, 17.449], [9.018, 5.794, 20.442], [8.623, 2.5, 20.417], [5.911, 9.328, 22.761], [4.868, 2.754, 17.917], [9.907, 4.018, 20.93], [3.387, 9.327, 22.568], [3.424, 4.078, 24.523], [8.633, 5.828, 22.568], [2.132, 5.827, 24.153], [1.32, 2.793, 17.831], [4.264, 9.352, 18.342], [8.364, 9.179, 20.419], [2.132, 9.327, 24.152], [0.741, 8.049, 19.188], [8.675, 0.581, 24.515], [8.674, 7.578, 24.526], [7.381, 9.327, 24.149], [6.882, 9.516, 19.2], [10.049, 0.579, 23.048], [6.234, 4.077, 24.574], [3.384, 5.828, 22.566], [7.383, 2.329, 24.145], [3.424, 7.578, 24.521], [4.799, 0.579, 23.05], [6.236, 0.58, 24.574], [0.984, 4.077, 24.58], [5.895, 5.799, 20.423], [7.381, 5.827, 24.151], [9.914, 7.696, 20.872], [4.364, 2.434, 20.082], [0.986, 0.58, 24.574], [0.984, 7.58, 24.584], [6.233, 7.579, 24.577], [1.65, 2.454, 15.851], [9.029, 0.554, 20.886], [0.21, 6.058, 19.051], [4.796, 4.078, 23.049], [8.635, 9.325, 22.566], [4.795, 4.132, 20.939], [9.944, 2.054, 18.942], [0.661, 2.33, 22.761], [4.796, 7.576, 23.05], [2.649, 2.788, 19.34], [6.068, 9.33, 17.349], [7.443, 7.156, 20.433], [7.453, 4.485, 20.478], [2.514, 9.56, 14.026], [2.7, 9.743, 16.463], [7.668, 1.159, 14.597], [7.772, 3.536, 14.026], [5.453, 1.041, 10.849], [5.367, 5.369, 18.521], [5.339, 10.441, 13.64], [8.747, 7.773, 14.346], [7.796, 9.395, 16.041], [5.114, 4.956, 15.985], [9.534, 0.746, 16.546], [9.923, 3.347, 14.436], [0.978, 0.549, 12.613], [4.236, 4.452, 17.414], [0.68, 4.85, 11.93], [4.799, 7.505, 20.889], [9.78, 9.409, 18.848], [2.535, 4.747, 17.277], [10.179, 0.498, 18.141], [6.21, 8.306, 13.942]]}, "run_times": ["melt and quench of 2 cells with the learned potential PET-MAD, 64 runs (164 atoms): 2,437 to 4,564 s each on 4 vCPUs (AMD EPYC, Intel Xeon).", "r²SCAN relaxation, 128 runs (164 atoms): 139 to 1,220 s each on 16 vCPUs (AMD EPYC, Intel Xeon).", "HSE06 single point, 4 runs (164 atoms): 522 to 1,167 s each on 16 vCPUs (AMD EPYC, Intel Xeon)."]}